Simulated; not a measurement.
{"formula": "SrCa2SbO6", "space_group": "P1", "property": "magnetic ground state among collinear orders", "method": {"name": "r²SCAN", "program": "dft", "known_error": "On insulators without a U in our tests, it told rightly whether a magnet has a net moment or is an antiferromagnet in 124 of 135, missed measured ordered moments by 0.4 μB on average, and gave an order to 9 of 22 that really have none. Its competing phases and elements may have used any of our builds. Put on one zero, their energies agreed within 0.13 meV per atom in nine of ten, but about one magnetic run in fifty ended in another state."}, "notes": ["The moments are spins alone, and a site's is that within a sphere whose radius is about 0.4 of its atom's shortest bond.", "A label such as O6 counts that element's sites, in the structure's order.", "The values with spin–orbit coupling rest on a further run, with no atom moved and the spins started along c. All the others leave it out.", "Where the moments lie on non-metals, the gap in r²SCAN can be far narrower than a hybrid functional's."], "caution": "Some of these results are doubtful; see the notes after them.", "structure": {"cell": {"a": 5.691, "b": 5.758, "c": 6.072, "alpha": 92.05, "beta": 117.05, "gamma": 118.68}, "sites": [["Sr", "1a", 0, 0, 0], ["Ca", "1a", 0.5375, 0.2644, 0.8211], ["Ca", "1a", 0.5703, 0.793, 0.3636], ["Sb", "1a", 0.9688, 0.4803, 0.4763], ["O", "1a", 0.0543, 0.4237, 0.188], ["O", "1a", 0.0672, 0.232, 0.6569], ["O", "1a", 0.4105, 0.817, 0.6685], ["O", "1a", 0.5394, 0.1386, 0.2163], ["O", "1a", 0.8099, 0.5893, 0.6576], ["O", "1a", 0.8271, 0.6651, 0.2081]], "relaxed_in": "r²SCAN", "starting_structure": "a calculated one from the Alexandria database"}, "values": {"magnetic_order": "antiferromagnetic", "kind_of_order_is_decided_in_this_method": false, "net_moment_μB_per_formula_unit": 0.0, "site_moments_μB": {"O6": [0.42, -0.42], "O1": [0.46, -0.46]}, "with_spin_orbit": {"sizes_of_spin_moments_μB": {"O": {"from": 0.0, "to": 0.46}}}, "without_it_on_the_same_k_points": {"sizes_of_spin_moments_μB": {"O": {"from": 0.0, "to": 0.46}}}, "list_of_orders_from_another_structure_or_filling": [{"order": "parallel spins", "energy_meV_per_magnetic_atom": 0}, {"order": "spins opposed in 2/3 of the O–O pairs at 3.74 Å, 2/3 at 3.75 Å and 2/3 at 5.11 Å", "energy_meV_per_magnetic_atom": 4.9}, {"order": "spins opposed in 2/3 of the O–O pairs at 3.74 Å, 2/3 at 3.75 Å and 1/3 at 5.11 Å", "energy_meV_per_magnetic_atom": 7.2}, {"order": "spins opposed in none of the O–O pairs at 3.74 Å, none at 3.75 Å and all at 5.11 Å", "energy_meV_per_magnetic_atom": 8.1}]}, "ground_state": {"method": "r²SCAN", "program": "dft", "energy_above_hull_meV_per_atom": 125}, "notes_on_the_results": {"notes": ["By their coarse meshes of k-points, the list's energies can be several meV off.", "The runs in the list of orders had another structure, spin state or filling of the orbitals than the ground state, so their energies don't measure the coupling of its spins.", "The crystal's relaxation began in space group R3 with 10 atoms in the primitive cell, and didn't keep that symmetry.", "The magnetic order is undecided, since the lowest states are too close to rank with confidence. One of them has a net moment of 1.0 μB per formula unit, and the values are for another. Spins are parallel out to 3.86 Å, and opposed in all of the O1–O6 pairs at 3.94 Å and in none at 5.33 Å. The spins form alternating (0 1 −2) layers, 2.6 Å apart.", "No state is clearly lower than this one, of those found from ten collinear starts. The list's distances and energies, per magnetic atom, are from rougher runs with fewer k-points, on the structure to which parallel spins first relaxed. The order that ends lowest has all at 3.74 Å, none at 3.75 Å and none at 5.11 Å opposed. With the two compared states relaxed and with the full k-points, this state lies 0.2 meV per magnetic atom above parallel spins. That is within these runs' error. The gap depends on the order: in r²SCAN and on the same k-points, another state, with a net moment of 1.0 μB per formula unit, has a gap that is 0.06 eV narrower. The list leaves out the state without moments, which lies at +70. In the list, the states at 0, +4.9 and +8.1 are metals. The atoms that count as magnetic here are 1/3 of the O.", "This order ends lower than any in the list, after a relaxation that strains the crystal by up to 2.4% and shifts atoms by up to 0.19 Å.", "Parallel spins gain 33 meV per magnetic atom when they are relaxed from this order's own structure. The comparison of the orders is with that state."]}}